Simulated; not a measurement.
{"formula": "NiPt", "space_group": "Pmc2_1", "property": "magnetic ground state among collinear orders", "method": {"name": "r²SCAN", "program": "dft", "known_error": "On metals of V to Ni other than oxides and halides in our tests, it told rightly whether a magnet has a net moment or is an antiferromagnet in 82 of 96, made strong magnets' net moments 14% too large on average, and gave moments to 13 of 22 that have no magnetic order. Its competing phases and elements may have used any of our builds. Put on one zero, their energies agreed within 0.13 meV per atom in nine of ten, but about one magnetic run in fifty ended in another state."}, "notes": ["The moments are spins alone, and a site's is that within a sphere whose radius is about 0.4 of its atom's shortest bond.", "A label such as Ni1 counts that element's sites, in the structure's order.", "The values with spin–orbit coupling rest on a further run, with no atom moved and the spins started along c. All the others leave it out.", "Moments that are too large can reverse the polarisation's sign, as they do in iron.", "In our tests r²SCAN made most magnetic metals' net moments too large, a few by over half. A weak moment can be several times too large, and even a large one may not be real."], "caution": "Some of these results are doubtful; see the notes after them.", "values": {"magnetic_order": "ferromagnetic", "kind_of_order_is_decided_in_this_method": true, "net_moment_μB_per_formula_unit": 1.28, "magnetisation_T": 0.56, "site_moments_μB": {"Ni1": 0.96, "Ni2": 0.99, "Ni3": 1.05, "Pt1": 0.37, "Pt2": 0.37, "Pt3": 0.33}, "spin_polarisation_at_fermi_level_percent": -55, "with_spin_orbit": {"sizes_of_spin_moments_μB": {"Ni": 0.97, "Pt": 0.33}, "net_spin_moment_μB_per_formula_unit": 1.22}, "without_it_on_the_same_k_points": {"sizes_of_spin_moments_μB": {"Ni": 1.01, "Pt": 0.35}, "net_spin_moment_μB_per_formula_unit": 1.28}, "list_of_orders": [{"order": "parallel spins", "energy_meV_per_magnetic_atom": 0}, {"order": "spins opposed in none of the Ni1–Ni2 pairs at 2.53 Å, none of the Ni1–Ni3 pairs at 2.58 Å, none of the Ni1–Pt1 pairs at 2.58 Å and all of the Ni2–Pt1 pairs at 2.83 Å", "energy_meV_per_magnetic_atom": 16.3}, {"order": "spins opposed in none of the Ni1–Ni2 pairs at 2.53 Å, none of the Ni1–Ni3 pairs at 2.58 Å, all of the Ni1–Pt1 pairs at 2.58 Å and none of the Ni2–Pt1 pairs at 2.83 Å (0.2 μB on only half of the Pt)", "energy_meV_per_magnetic_atom": 43}]}, "measured": ["Measured on NiPt (disordered, Fm-3m): saturation moment per atom 0.25 μB (disordered, vibrating sample magnetometer).", "Measured on Ni0.5Pt0.5 (alloy, Fm-3m): saturation moment per atom 0.22 μB (average moment per atom)."], "structure": {"cell": {"a": 3.774, "b": 7.939, "c": 5.287}, "sites": [["Ni", "2a", 0, 0.0064, 0], ["Ni", "2a", 0, 0.3253, 0.0188], ["Ni", "2b", 0.5, 0.1617, 0.7645], ["Pt", "2a", 0, 0.3185, 0.5274], ["Pt", "2b", 0.5, 0.1535, 0.2519], ["Pt", "2b", 0.5, 0.4924, 0.7814]], "relaxed_in": "r²SCAN", "starting_structure": "a calculated one from the Alexandria database"}, "ground_state": {"method": "r²SCAN", "program": "dft", "energy_above_hull_meV_per_atom": 39}, "notes_on_the_results": {"notes": ["By their coarse meshes of k-points, the list's energies can be several meV off.", "The polarisation is averaged over about 0.1 eV, and is negative since it favours the minority spin.", "The crystal lies 39 meV per atom above another structure of this formula, one from the Materials Project in space group P4/mmm.", "This is the lowest state found from 35 collinear starts. The list's distances and energies, per Ni, are from rougher runs with fewer k-points, on the structure relaxed from parallel spins. With the two compared states relaxed and with the full k-points, the best other state lies 16.0 meV per Ni higher. The list leaves out further states, from +58 up."]}}